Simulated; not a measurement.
{"formula": "MgCo2Sn2", "space_group": "Pmmn", "property": "relaxed structure and formation energy", "method": {"name": "r²SCAN", "program": "dft", "known_error": "On magnetic metals in our tests, it missed measured formation enthalpies by 0.08 eV per atom and volumes by 2% on average. Its competing phases and elements may have used any of our builds. Put on one zero, their energies agreed within 0.13 meV per atom in nine of ten, but about one magnetic run in fifty ended in another state."}, "notes": ["A learned potential took the relaxation's first steps, and DFT finished it. No distortion of lower symmetry was looked for, except any that an order of spins or orbitals brings, so the crystal may be unstable against one.", "The values with spin–orbit coupling rest on a further run, with no atom moved and the spins started along c. All the others leave it out.", "The hull is built from a list of measured and predicted phases of these elements, in the same method. Most of those were relaxed by a learned potential and then loosely by DFT, which in a few left the potential's cell as it was.", "In our tests the cohesive energies of 22 transition metals missed by 0.4 eV per atom on average, and a compound carries its elements' errors in proportion.", "The states at the Fermi level are averaged over about 0.1 eV.", "A label such as Co1 counts that element's sites, in the structure's order.", "The formation energy is relative to hcp Mg, ferromagnetic fcc Co (lower in r²SCAN than its usual form) and grey Sn.", "Our list of phases has no other structure of this formula, so none was compared.", "r²SCAN puts the magnetic metals Cr, Fe and Co too low in energy beside many of their compounds, so one that has been made can seem unstable, most of all where that element is among its competing phases. In our tests, the formation energies of CoSb, Co₂P, Zr₂Co, HfCo₂, FeGe, FeSi and Cr₃Si lay about 0.1 to 0.2 eV per atom above measured ones, but those of Pt's alloys with Cr or Fe (CrPt₃, FePt, FePt₃ and Fe₃Pt) lay about as far below. r²SCAN puts grey tin, the reference for Sn, about 0.1 eV per atom too far below white tin, the metal (against the real difference in Mehl et al., arXiv:2010.07168). So a metal's formation energy can be about 0.1 eV too high for each Sn atom, as our fit to measured intermetallics also finds, with a wide scatter. That changes its energy above the hull only where elemental Sn is a competing phase.", "r²SCAN can give a metal moments that are too large, or that the real one lacks, and can choose the wrong order."], "caution": "Some of these results are doubtful; see the notes after them.", "structure": {"origin_choice": 2, "cell": {"a": 4.247, "b": 4.381, "c": 9.273}, "sites": [["Mg", "2a", 0.25, 0.25, 0.1713], ["Co", "2b", 0.25, 0.75, 0.0115], ["Co", "2b", 0.25, 0.75, 0.3357], ["Sn", "2a", 0.25, 0.25, 0.4895], ["Sn", "2a", 0.25, 0.25, 0.835]], "relaxed_in": "r²SCAN", "before_relaxation": {"source": "a calculated one from the Alexandria database", "space_group": "Pmmn", "origin_choice": 2, "cell": {"a": 4.243, "b": 4.36, "c": 9.318}, "sites": [["Mg", "2a", 0.25, 0.25, 0.1717], ["Co", "2b", 0.25, 0.75, 0.01], ["Co", "2b", 0.25, 0.75, 0.3359], ["Sn", "2a", 0.25, 0.25, 0.4911], ["Sn", "2a", 0.25, 0.25, 0.8347]]}}, "values": {"formation_energy_eV_per_atom": 0.033, "energy_above_hull_meV_per_atom": 111, "cohesive_energy_eV_per_atom": 3.5, "band_gap_eV": 0.0, "states_at_fermi_level_per_eV_per_atom": 0.55, "unenhanced_sommerfeld_coefficient_mJ_per_K2_per_mol_of_atoms": 1.31, "density_g_per_cm3": 7.31, "volume_Å3_per_atom": 17.25, "magnetic_order": "antiferromagnetic", "kind_of_order_is_decided_in_this_method": true, "net_moment_μB_per_formula_unit": 0.0, "formation_energy_with_spin_orbit_eV_per_atom": 0.033, "band_gap_with_spin_orbit_eV": 0.0, "states_at_fermi_level_with_spin_orbit_per_eV_per_atom": 0.55, "dimensions_of_bonding": 3, "is_polar": false, "nearest_neighbours_Å": {"Co–Sn": 2.56, "Mg–Co": 2.64}, "neighbours": {"Mg": "6 Co (2 at 2.64, 2 at 2.67 and 2 at 2.72 Å) and 6 Sn (1 at 2.95, 4 at 3.05 and 1 at 3.12 Å)", "Co1": "4 Sn (2 at 2.56 and 2 at 2.73 Å), 4 Mg (2 at 2.64 and 2 at 2.72 Å) and 5 Co (1 at 3.01 and 4 at 3.06 Å)", "Co2": "6 Sn (2 at 2.61, 2 at 2.65 and 2 at 2.67 Å), 2 Mg at 2.67 Å and 1 Co at 3.01 Å", "Sn1": "4 Co (2 at 2.61 and 2 at 2.67 Å), 1 Mg at 2.95 Å and 5 Sn (4 at 3.06 and 1 at 3.20 Å)", "Sn2": "6 Co (2 at 2.56, 2 at 2.65 and 2 at 2.73 Å), 5 Mg (4 at 3.05 and 1 at 3.12 Å) and 1 Sn at 3.20 Å"}, "lowest_mixture_of_other_formulas": [{"formula": "Co", "share_of_atoms": 0.4}, {"formula": "Mg2Sn", "space_group": "Fm-3m", "share_of_atoms": 0.3, "formation_energy_eV_per_atom": -0.26, "structure_is_from": "the Materials Project"}, {"formula": "Sn", "share_of_atoms": 0.3}], "energy_above_that_mixture_meV_per_atom": 111}, "notes_on_the_results": {"notes": ["In its magnetic order, a distortion strains the crystal by up to 0.8%, which is averaged out in the structure that is given."]}, "run_times": {"relaxation_and_ground_state": ["The learned potential PET-OMat, first guess at the structure, which DFT may not use (10 atoms): 18 s on 4 vCPUs (AMD EPYC).", "r²SCAN single point, 14 runs (10 atoms): from 11 s (196 k-points, light settings) to 40 s (196 k-points, spin-polarised, light settings) on 4 vCPUs (AMD EPYC), summing to 6.1 min.", "r²SCAN single point, 21 runs (spin-polarised): from 14 s (20 atoms, 98 k-points, light settings) to 71 s (20 atoms, 256 k-points) on 16 vCPUs (AMD EPYC), summing to 8.8 min.", "r²SCAN relaxation, 6 runs (spin-polarised): from 16 s (10 atoms, 216 k-points, 5 steps) to 34 s (20 atoms, 140 k-points, 6 steps) on 16 vCPUs (AMD EPYC), summing to 2.4 min.", "r²SCAN single point with band energies (20 atoms, 256 k-points, bands at 217 k-points, spin-polarised): 99 s on 16 vCPUs (AMD EPYC).", "r²SCAN single point with density of states (20 atoms, 60 k-points, 480-point k-mesh for the density of states, spin-polarised): 39 s on 16 vCPUs (AMD EPYC).", "r²SCAN+SOC single point with density of states (20 atoms, 60 k-points, 480-point k-mesh for the density of states): 2.5 min on 16 vCPUs (AMD EPYC).", "Together these used 4.7 vCPU-hours."]}}